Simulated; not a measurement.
{"material": "Cu(111) on SrHfO₃(001) (orthorhombic perovskite structure)", "family": "metal films on oxides and halides", "design": {"metal": "Cu(111)", "substrate": "SrHfO3(001)"}, "interface": "Cu(111) on SrHfO₃(001) (orthorhombic perovskite structure)", "metal_structure": "fcc", "model": "A clean film on a clean face, at 0 K. It is strained to a common cell with at least six of its atoms to a layer, and never to a smaller one or a multiple of that, even where the two lattices match, so it usually meets the face at many different sites. The work of adhesion is the work to part them, or twice the metal's surface energy if that is less. The contact angle follows from it by the Young–Dupré equation.", "method": "r²SCAN+rVV10 with PAW at 450 eV, in the DFT code. The learned potential PET-MAD searched for the face's reconstruction and the film's placing, and DFT relaxed the lowest that it found, with the ceramic's lower half held and the film's outer layers rigid. There is no dipole correction. Each material's crystal and surface energy, and an insulator's band edges, were calculated once beforehand, and aren't among this design's timed runs.", "check_against_measurements": {"summary": "The work of adhesion was compared with published wetting, mostly read at second hand (Harding 1970, Ogino 1973, Li 1992, Gladkikh 2015, and others). Nearly all is of liquid drops, whose works were divided by 0.78, the median ratio of the liquids' measured tensions to the calculated surface energies. On 46 pairs, changes were 0.73 J/m² off, against 0.84 for predicting none, but changes of substrate alone were no better than predicting none, and Fe, Co and Ni on silica came out about 1 J/m² too low. So the least change is supported only for a change of metal. A single contact angle, fitted to all pairs, does better, at 0.60. Pairs that reacted in the laboratory were left out, though some are allowed here, such as Ti on MgO. The angle was not scored, and the height and the barrier are unchecked. Three pairs that were found later, on Y₂O₃ and BaTiO₃, were missed by 0.4 to 0.6 J/m², and leave those figures nearly as they are. Only 16 of the listed crystals were compared, so the rest are unchecked, as are films of Sb, Bi and compounds.", "properties": {"work of adhesion": {"bar": "missed, with an error in a change of 0.73 J/m² where at most 0.45 was allowed, and 73% of signs right where 80% were needed", "least_change_taken_as_resolved": "0.8 J/m²"}}, "failed": {"a work of adhesion's change between two substrates": "an error in a change of 0.68 J/m², against a bar of 0.45 and 0.60 for predicting no change"}}, "known_limit": "The work to part is the strained film's, while the metal's surface energy is the unstrained one. The contact angle, the cap on the work of adhesion and any interface energy therefore mix the two, and may be biased where the strain changes the film's area by over 5%, as it does in this cell. The size of that bias wasn't calculated.", "work_of_adhesion_J_per_m2": 1.17, "work_to_part_J_per_m2": 1.17, "work_to_part_before_sides_relax_J_per_m2": 1.46, "work_to_part_by_PET_MAD_J_per_m2": 0.77, "given_back_as_sides_relax_J_per_m2": {"film": 0.09, "ceramic": 0.2}, "contact_angle_degrees": 112, "metal_surface_energy_J_per_m2": 1.85, "ceramic_surface_energy_mean_of_both_faces_J_per_m2": 1.63, "first_layer_above_highest_ceramic_atom_angstrom": 1.9, "first_layer_to_nearest_ceramic_atom": {"Cu–O": {"least_angstrom": 1.95, "mean_angstrom": 2.83, "film_atoms": 28, "film_atoms_near_the_least": 8, "near_means_within_angstrom": 0.35}, "Cu–Sr": {"least_angstrom": 3.05, "mean_angstrom": 3.62, "film_atoms": 28, "film_atoms_near_the_least": 10, "near_means_within_angstrom": 0.35}, "Cu–Hf": {"least_angstrom": 2.99, "mean_angstrom": 3.71, "film_atoms": 28, "film_atoms_near_the_least": 8, "near_means_within_angstrom": 0.35}}, "in_the_top_angstrom_of_a_cell_of_the_bare_face": "4 O, 2 Sr and 2 Hf", "area_angstrom2": 141.2, "film_principal_strains": [-0.016, -0.0668], "angle_as_laid_between_film_shortest_in_plane_bond_and_face_shortest_repeat_degrees": 0.0, "k_mesh": [3, 2, 1], "electron_barrier_with_HSE06_edges_eV": 2.25, "ceramic_HSE06_gap_on_its_mesh_eV": 5.88, "barrier_range_over_the_middle_atoms_eV": 0.37, "barrier_definition": "The bulk's HSE06 conduction edge, lined up on the electrostatic potential at the slab's middle atoms, less the slab's r²SCAN+rVV10 Fermi level. The range is the span of those atoms' line-ups. That span is between single sites of a thin, relaxed slab, and isn't the mean's error. In 173 test designs the innermost atoms alone moved the mean by at most about 0.25 eV.", "bulk_HSE06_and_r2SCAN_edges_seconds_on_16_CPUs": 79, "crystals": ["SrHfO₃ is indexed in Pnma, with a = 5.781 Å, b = 8.139 Å, c = 5.754 Å, as DFT relaxed it. It started from the Materials Project's entry mp-3378, which PET-MAD relaxed first."], "structure_relaxed_by_PET_MAD": {"cell_angstrom": [[0.0, 8.139, 0.0], [-17.343, 0.0, 0.0], [0.0, 0.0, 29.871]], "elements": ["O", "O", "O", "O", "O", "O", "O", "O", "O", "Sr", "Sr", "Sr", "Hf", "Hf", "Hf", "Hf", "Hf", "Hf", "Sr", "Sr", "Sr", "O", "O", "O", "O", "O", "O", "O", "O", "O", "O", "O", "O", "O", "O", "O", "O", "O", "O", "Sr", "Sr", "Sr", "Hf", "Hf", "Hf", "Hf", "Hf", "Hf", "Sr", "Sr", "Sr", "O", "O", "O", "O", "O", "O", "O", "O", "O", "O", "O", "O", "O", "O", "O", "O", "O", "O", "Sr", "Sr", "Sr", "Hf", "Hf", "Hf", "Hf", "Hf", "Hf", "Sr", "Sr", "Sr", "O", "O", "O", "O", "O", "O", "O", "O", "O", "O", "O", "O", "O", "O", "O", "O", "O", "O", "Sr", "Sr", "Sr", "Hf", "Hf", "Hf", "Hf", "Hf", "Hf", "Sr", "Sr", "Sr", "O", "O", "O", "O", "O", "O", "O", "O", "O", "Cu", "Cu", "Cu", "Cu", "Cu", "Cu", "Cu", "Cu", "Cu", "Cu", "Cu", "Cu", "Cu", "Cu", "Cu", "Cu", "Cu", "Cu", "Cu", "Cu", "Cu", "Cu", "Cu", "Cu", "Cu", "Cu", "Cu", "Cu", "Cu", "Cu", "Cu", "Cu", "Cu", "Cu", "Cu", "Cu", "Cu", "Cu", "Cu", "Cu", "Cu", "Cu", "Cu", "Cu", "Cu", "Cu", "Cu", "Cu", "Cu", "Cu", "Cu", "Cu", "Cu", "Cu", "Cu", "Cu", "Cu", "Cu", "Cu", "Cu", "Cu", "Cu", "Cu", "Cu", "Cu", "Cu", "Cu", "Cu", "Cu", "Cu", "Cu", "Cu", "Cu", "Cu", "Cu", "Cu", "Cu", "Cu", "Cu", "Cu", "Cu", "Cu", "Cu", "Cu", "Cu", "Cu", "Cu", "Cu", "Cu", "Cu", "Cu", "Cu", "Cu", "Cu", "Cu", "Cu", "Cu", "Cu", "Cu", "Cu", "Cu", "Cu", "Cu", "Cu", "Cu", "Cu", "Cu", "Cu", "Cu", "Cu", "Cu", "Cu"], "positions_angstrom": [[-7.68, 8.093, 5.5], [-1.899, 8.093, 5.5], [-13.461, 8.093, 5.5], [-7.68, 4.115, 5.5], [-1.899, 4.115, 5.5], [-13.461, 4.115, 5.5], [-5.58, 2.034, 6.038], [-17.142, 2.034, 6.038], [-11.361, 2.034, 6.038], [-8.831, 6.104, 6.349], [-3.05, 6.104, 6.349], [-14.612, 6.104, 6.349], [-11.804, 0.048, 6.476], [-6.022, 0.048, 6.476], [-0.242, 0.048, 6.476], [-11.804, 4.021, 6.476], [-6.023, 4.021, 6.476], [-0.242, 4.021, 6.476], [-8.813, 2.035, 6.189], [-3.032, 2.035, 6.189], [-14.594, 2.035, 6.189], [-11.417, 6.104, 6.472], [-5.636, 6.104, 6.472], [-17.198, 6.104, 6.472], [-9.907, 3.899, 7.608], [-4.126, 3.899, 7.608], [-15.688, 3.899, 7.608], [-9.907, 0.17, 7.608], [-4.126, 0.17, 7.608], [-15.688, 0.17, 7.608], [-6.919, 0.25, 8.194], [-1.138, 0.25, 8.194], [-12.7, 0.25, 8.194], [-6.919, 3.819, 8.194], [-1.138, 3.819, 8.194], [-12.7, 3.819, 8.194], [-8.516, 6.104, 8.876], [-2.735, 6.104, 8.876], [-14.297, 6.104, 8.876], [-11.401, 2.034, 9.342], [-5.62, 2.034, 9.342], [-17.182, 2.034, 9.342], [-8.727, 8.123, 9.261], [-2.946, 8.123, 9.261], [-14.508, 8.123, 9.261], [-8.727, 4.086, 9.261], [-2.946, 4.086, 9.261], [-14.508, 4.086, 9.261], [-5.932, 6.104, 9.324], [-0.151, 6.104, 9.324], [-11.713, 6.104, 9.324], [-8.772, 2.035, 9.632], [-2.991, 2.035, 9.632], [-14.554, 2.035, 9.632], [-10.305, 4.371, 10.546], [-4.524, 4.371, 10.546], [-16.086, 4.371, 10.546], [-10.305, 7.838, 10.546], [-4.524, 7.838, 10.546], [-16.086, 7.838, 10.546], [-7.427, 7.884, 10.962], [-1.646, 7.866, 10.966], [-13.214, 7.878, 10.969], [-7.427, 4.322, 10.963], [-1.647, 4.338, 10.967], [-13.214, 4.327, 10.97], [-5.819, 2.035, 11.885], [-0.081, 2.034, 11.897], [-11.64, 2.034, 11.888], [-8.814, 6.104, 12.159], [-3.059, 6.105, 12.168], [-14.584, 6.103, 12.169], [-11.595, 8.119, 12.208], [-5.818, 8.118, 12.207], [-0.043, 8.114, 12.19], [-11.595, 4.088, 12.208], [-5.818, 4.09, 12.206], [-0.043, 4.093, 12.19], [-8.538, 2.035, 12.159], [-2.807, 2.034, 12.169], [-14.325, 2.034, 12.161], [-11.459, 6.103, 12.57], [-5.67, 6.104, 12.553], [-17.159, 6.103, 12.536], [-9.798, 3.877, 13.296], [-4.018, 3.896, 13.316], [-15.635, 3.816, 13.391], [-9.797, 0.188, 13.296], [-4.019, 0.169, 13.319], [-15.634, 0.247, 13.39], [-6.967, 0.155, 13.903], [-1.162, 0.098, 13.91], [-12.788, 0.148, 13.903], [-6.966, 3.913, 13.903], [-1.161, 3.969, 13.911], [-12.789, 3.917, 13.902], [-8.534, 6.104, 14.799], [-2.762, 6.104, 14.805], [-14.389, 6.101, 14.81], [-11.66, 2.033, 15.241], [-5.87, 2.034, 15.198], [-0.049, 2.034, 15.058], [-8.807, 0.015, 15.006], [-3.007, 0.012, 15.018], [-14.572, 0.02, 15.04], [-8.806, 4.052, 15.005], [-3.008, 4.053, 15.016], [-14.573, 4.041, 15.041], [-5.94, 6.106, 15.097], [-0.133, 6.101, 15.035], [-11.756, 6.103, 15.123], [-8.565, 2.034, 15.197], [-2.738, 2.034, 15.101], [-14.314, 2.031, 15.286], [-10.543, 4.146, 15.968], [-4.718, 4.13, 16.033], [-16.265, 4.12, 16.17], [-10.544, 8.064, 15.969], [-4.716, 8.08, 16.038], [-16.262, 8.075, 16.17], [-5.284, 12.207, 17.902], [-5.283, 8.133, 17.908], [-6.566, 6.106, 18.211], [-7.756, 12.208, 17.991], [-6.555, 10.178, 18.241], [-7.752, 8.134, 17.99], [-8.989, 6.113, 18.123], [-10.279, 12.216, 17.895], [-8.995, 10.181, 18.112], [-10.277, 8.136, 17.894], [-11.533, 6.11, 18.273], [-12.776, 12.211, 17.975], [-11.532, 10.18, 18.29], [-12.773, 8.134, 17.972], [-13.966, 6.108, 18.041], [-15.253, 12.219, 17.98], [-13.98, 10.178, 18.02], [-15.252, 8.129, 17.978], [-16.516, 6.111, 18.259], [-17.743, 12.212, 17.624], [-16.514, 10.175, 18.26], [-17.748, 8.142, 17.607], [-18.933, 6.106, 18.1], [-2.772, 12.201, 18.111], [-18.927, 10.174, 18.119], [-2.771, 8.131, 18.114], [-4.048, 6.101, 18.196], [-4.052, 10.172, 18.226], [-4.077, 12.741, 20.178], [-4.077, 8.669, 20.186], [-5.308, 6.649, 20.228], [-6.536, 12.727, 20.157], [-5.306, 10.721, 20.249], [-6.538, 8.657, 20.167], [-7.798, 6.636, 20.265], [-9.042, 12.733, 20.114], [-7.802, 10.707, 20.263], [-9.042, 8.662, 20.105], [-10.255, 6.641, 20.232], [-11.501, 12.718, 20.171], [-10.252, 10.712, 20.235], [-11.501, 8.649, 20.177], [-12.762, 6.638, 20.266], [-13.999, 12.743, 20.119], [-12.768, 10.707, 20.264], [-13.999, 8.673, 20.104], [-15.214, 6.647, 20.218], [-16.463, 12.734, 20.17], [-15.213, 10.716, 20.209], [-16.465, 8.661, 20.168], [-17.708, 6.65, 20.256], [-18.91, 12.749, 20.158], [-17.704, 10.722, 20.257], [-18.912, 8.679, 20.165], [-2.826, 6.643, 20.247], [-2.822, 10.717, 20.254], [-2.835, 5.204, 22.315], [-2.835, 9.274, 22.315], [-4.074, 7.239, 22.315], [-5.313, 5.204, 22.315], [-4.074, 11.309, 22.315], [-5.313, 9.274, 22.315], [-6.551, 7.239, 22.315], [-7.79, 5.204, 22.315], [-6.551, 11.309, 22.315], [-7.79, 9.274, 22.315], [-9.029, 7.239, 22.315], [-10.268, 5.204, 22.315], [-9.029, 11.309, 22.315], [-10.268, 9.274, 22.315], [-11.507, 7.239, 22.315], [-12.745, 5.204, 22.315], [-11.507, 11.309, 22.315], [-12.745, 9.274, 22.315], [-13.984, 7.239, 22.315], [-15.223, 5.204, 22.315], [-13.984, 11.309, 22.315], [-15.223, 9.274, 22.315], [-16.462, 7.239, 22.315], [-17.701, 5.204, 22.315], [-16.462, 11.309, 22.315], [-17.701, 9.274, 22.315], [-18.939, 7.239, 22.315], [-18.939, 11.309, 22.315], [-5.313, 11.987, 24.371], [-5.313, 7.917, 24.371], [-6.551, 5.882, 24.371], [-7.79, 11.987, 24.371], [-6.551, 9.952, 24.371], [-7.79, 7.917, 24.371], [-9.029, 5.882, 24.371], [-10.268, 11.987, 24.371], [-9.029, 9.952, 24.371], [-10.268, 7.917, 24.371], [-11.507, 5.882, 24.371], [-12.745, 11.987, 24.371], [-11.507, 9.952, 24.371], [-12.745, 7.917, 24.371], [-13.984, 5.882, 24.371], [-15.223, 11.987, 24.371], [-13.984, 9.952, 24.371], [-15.223, 7.917, 24.371], [-16.462, 5.882, 24.371], [-17.701, 11.987, 24.371], [-16.462, 9.952, 24.371], [-17.701, 7.917, 24.371], [-18.939, 5.882, 24.371], [-2.835, 11.987, 24.371], [-18.939, 9.952, 24.371], [-2.835, 7.917, 24.371], [-4.074, 5.882, 24.371], [-4.074, 9.952, 24.371]]}, "structure_relaxed_by_DFT": {"cell_angstrom": [[0.0, 8.139, 0.0], [-17.343, 0.0, 0.0], [0.0, 0.0, 29.871]], "elements": ["O", "O", "O", "O", "O", "O", "O", "O", "O", "Sr", "Sr", "Sr", "Hf", "Hf", "Hf", "Hf", "Hf", "Hf", "Sr", "Sr", "Sr", "O", "O", "O", "O", "O", "O", "O", "O", "O", "O", "O", "O", "O", "O", "O", "O", "O", "O", "Sr", "Sr", "Sr", "Hf", "Hf", "Hf", "Hf", "Hf", "Hf", "Sr", "Sr", "Sr", "O", "O", "O", "O", "O", "O", "O", "O", "O", "O", "O", "O", "O", "O", "O", "O", "O", "O", "Sr", "Sr", "Sr", "Hf", "Hf", "Hf", "Hf", "Hf", "Hf", "Sr", "Sr", "Sr", "O", "O", "O", "O", "O", "O", "O", "O", "O", "O", "O", "O", "O", "O", "O", "O", "O", "O", "Sr", "Sr", "Sr", "Hf", "Hf", "Hf", "Hf", "Hf", "Hf", "Sr", "Sr", "Sr", "O", "O", "O", "O", "O", "O", "O", "O", "O", "Cu", "Cu", "Cu", "Cu", "Cu", "Cu", "Cu", "Cu", "Cu", "Cu", "Cu", "Cu", "Cu", "Cu", "Cu", "Cu", "Cu", "Cu", "Cu", "Cu", "Cu", "Cu", "Cu", "Cu", "Cu", "Cu", "Cu", "Cu", "Cu", "Cu", "Cu", "Cu", "Cu", "Cu", "Cu", "Cu", "Cu", "Cu", "Cu", "Cu", "Cu", "Cu", "Cu", "Cu", "Cu", "Cu", "Cu", "Cu", "Cu", "Cu", "Cu", "Cu", "Cu", "Cu", "Cu", "Cu", "Cu", "Cu", "Cu", "Cu", "Cu", "Cu", "Cu", "Cu", "Cu", "Cu", "Cu", "Cu", "Cu", "Cu", "Cu", "Cu", "Cu", "Cu", "Cu", "Cu", "Cu", "Cu", "Cu", "Cu", "Cu", "Cu", "Cu", "Cu", "Cu", "Cu", "Cu", "Cu", "Cu", "Cu", "Cu", "Cu", "Cu", "Cu", "Cu", "Cu", "Cu", "Cu", "Cu", "Cu", "Cu", "Cu", "Cu", "Cu", "Cu", "Cu", "Cu", "Cu", "Cu", "Cu", "Cu", "Cu"], "positions_angstrom": [[-7.68, 8.093, 5.5], [-1.899, 8.093, 5.5], [-13.461, 8.093, 5.5], [-7.68, 4.115, 5.5], [-1.899, 4.115, 5.5], [-13.461, 4.115, 5.5], [-5.58, 2.034, 6.038], [-17.142, 2.034, 6.038], [-11.361, 2.034, 6.038], [-8.831, 6.104, 6.349], [-3.05, 6.104, 6.349], [-14.612, 6.104, 6.349], [-11.804, 0.048, 6.476], [-6.022, 0.048, 6.476], [-0.242, 0.048, 6.476], [-11.804, 4.021, 6.476], [-6.023, 4.021, 6.476], [-0.242, 4.021, 6.476], [-8.813, 2.035, 6.189], [-3.032, 2.035, 6.189], [-14.594, 2.035, 6.189], [-11.417, 6.104, 6.472], [-5.636, 6.104, 6.472], [-17.198, 6.104, 6.472], [-9.907, 3.899, 7.608], [-4.126, 3.899, 7.608], [-15.688, 3.899, 7.608], [-9.907, 0.17, 7.608], [-4.126, 0.17, 7.608], [-15.688, 0.17, 7.608], [-6.919, 0.25, 8.194], [-1.138, 0.25, 8.194], [-12.7, 0.25, 8.194], [-6.919, 3.819, 8.194], [-1.138, 3.819, 8.194], [-12.7, 3.819, 8.194], [-8.516, 6.104, 8.876], [-2.735, 6.104, 8.876], [-14.297, 6.104, 8.876], [-11.401, 2.034, 9.342], [-5.62, 2.034, 9.342], [-17.182, 2.034, 9.342], [-8.727, 8.123, 9.261], [-2.946, 8.123, 9.261], [-14.508, 8.123, 9.261], [-8.727, 4.086, 9.261], [-2.946, 4.086, 9.261], [-14.508, 4.086, 9.261], [-5.932, 6.104, 9.324], [-0.151, 6.104, 9.324], [-11.713, 6.104, 9.324], [-8.772, 2.035, 9.632], [-2.991, 2.035, 9.632], [-14.554, 2.035, 9.632], [-10.305, 4.371, 10.546], [-4.524, 4.371, 10.546], [-16.086, 4.371, 10.546], [-10.305, 7.838, 10.546], [-4.524, 7.838, 10.546], [-16.086, 7.838, 10.546], [-7.431, 7.88, 10.945], [-1.65, 7.867, 10.951], [-13.216, 7.873, 10.951], [-7.431, 4.326, 10.945], [-1.65, 4.34, 10.95], [-13.216, 4.334, 10.951], [-5.838, 2.032, 11.869], [-0.087, 2.033, 11.875], [-11.655, 2.033, 11.872], [-8.819, 6.102, 12.153], [-3.062, 6.102, 12.152], [-14.599, 6.102, 12.156], [-11.598, 8.117, 12.194], [-5.819, 8.117, 12.194], [-0.046, 8.114, 12.19], [-11.598, 4.087, 12.194], [-5.819, 4.087, 12.194], [-0.046, 4.091, 12.19], [-8.527, 2.031, 12.161], [-2.783, 2.031, 12.166], [-14.323, 2.031, 12.156], [-11.449, 6.102, 12.542], [-5.681, 6.102, 12.53], [-17.184, 6.102, 12.532], [-9.82, 3.854, 13.297], [-4.028, 3.884, 13.293], [-15.635, 3.82, 13.358], [-9.819, 0.209, 13.297], [-4.028, 0.178, 13.294], [-15.635, 0.244, 13.358], [-6.978, 0.149, 13.88], [-1.166, 0.11, 13.902], [-12.78, 0.134, 13.885], [-6.978, 3.913, 13.88], [-1.165, 3.952, 13.902], [-12.779, 3.929, 13.885], [-8.566, 6.099, 14.771], [-2.775, 6.1, 14.764], [-14.396, 6.1, 14.778], [-11.642, 2.031, 15.169], [-5.868, 2.031, 15.16], [-0.054, 2.031, 15.095], [-8.814, 0.012, 14.991], [-3.019, 0.009, 14.99], [-14.581, 0.019, 15.007], [-8.814, 4.047, 14.991], [-3.019, 4.051, 14.989], [-14.582, 4.043, 15.006], [-5.954, 6.1, 15.064], [-0.142, 6.1, 15.052], [-11.743, 6.1, 15.077], [-8.562, 2.03, 15.194], [-2.758, 2.03, 15.094], [-14.309, 2.031, 15.233], [-10.55, 4.135, 15.954], [-4.747, 4.13, 15.974], [-16.274, 4.119, 16.122], [-10.551, 8.064, 15.952], [-4.748, 8.072, 15.974], [-16.276, 8.081, 16.119], [-5.274, 12.193, 17.851], [-5.273, 8.122, 17.851], [-6.549, 6.086, 18.161], [-7.75, 12.189, 18.01], [-6.539, 10.157, 18.187], [-7.748, 8.112, 18.008], [-8.981, 6.087, 18.063], [-10.264, 12.192, 17.879], [-8.983, 10.156, 18.04], [-10.265, 8.116, 17.876], [-11.518, 6.084, 18.207], [-12.763, 12.184, 18.002], [-11.517, 10.153, 18.22], [-12.762, 8.111, 17.993], [-13.956, 6.086, 18.032], [-15.222, 12.199, 17.931], [-13.966, 10.154, 17.99], [-15.224, 8.116, 17.928], [-16.473, 6.097, 18.21], [-17.694, 12.196, 17.737], [-16.475, 10.166, 18.219], [-17.696, 8.127, 17.731], [-18.92, 6.09, 18.071], [-2.766, 12.19, 18.053], [-18.917, 10.16, 18.083], [-2.766, 8.116, 18.056], [-4.034, 6.09, 18.137], [-4.035, 10.161, 18.159], [-4.062, 12.748, 20.132], [-4.062, 8.676, 20.138], [-5.294, 6.658, 20.172], [-6.521, 12.743, 20.141], [-5.293, 10.731, 20.19], [-6.522, 8.672, 20.145], [-7.785, 6.654, 20.212], [-9.028, 12.755, 20.111], [-7.789, 10.724, 20.205], [-9.028, 8.684, 20.098], [-10.243, 6.66, 20.163], [-11.489, 12.739, 20.154], [-10.24, 10.73, 20.163], [-11.489, 8.668, 20.155], [-12.742, 6.656, 20.216], [-13.988, 12.758, 20.116], [-12.748, 10.725, 20.208], [-13.988, 8.688, 20.1], [-15.202, 6.656, 20.181], [-16.454, 12.738, 20.121], [-15.199, 10.726, 20.172], [-16.453, 8.666, 20.125], [-17.693, 6.659, 20.202], [-18.902, 12.754, 20.124], [-17.692, 10.73, 20.209], [-18.903, 8.683, 20.125], [-2.819, 6.65, 20.204], [-2.817, 10.722, 20.207], [-2.825, 5.214, 22.276], [-2.825, 9.284, 22.276], [-4.064, 7.249, 22.276], [-5.303, 5.214, 22.276], [-4.064, 11.318, 22.276], [-5.303, 9.284, 22.276], [-6.541, 7.249, 22.276], [-7.78, 5.214, 22.276], [-6.541, 11.318, 22.276], [-7.78, 9.284, 22.276], [-9.019, 7.249, 22.276], [-10.258, 5.214, 22.276], [-9.019, 11.318, 22.276], [-10.258, 9.284, 22.276], [-11.497, 7.249, 22.276], [-12.735, 5.214, 22.276], [-11.497, 11.318, 22.276], [-12.735, 9.284, 22.276], [-13.974, 7.249, 22.276], [-15.213, 5.214, 22.276], [-13.974, 11.318, 22.276], [-15.213, 9.284, 22.276], [-16.452, 7.249, 22.276], [-17.691, 5.214, 22.276], [-16.452, 11.318, 22.276], [-17.691, 9.284, 22.276], [-18.929, 7.249, 22.276], [-18.929, 11.318, 22.276], [-5.303, 11.997, 24.332], [-5.303, 7.927, 24.332], [-6.541, 5.892, 24.332], [-7.78, 11.997, 24.332], [-6.541, 9.962, 24.332], [-7.78, 7.927, 24.332], [-9.019, 5.892, 24.332], [-10.258, 11.997, 24.332], [-9.019, 9.962, 24.332], [-10.258, 7.927, 24.332], [-11.497, 5.892, 24.332], [-12.735, 11.997, 24.332], [-11.497, 9.962, 24.332], [-12.735, 7.927, 24.332], [-13.974, 5.892, 24.332], [-15.213, 11.997, 24.332], [-13.974, 9.962, 24.332], [-15.213, 7.927, 24.332], [-16.452, 5.892, 24.332], [-17.691, 11.997, 24.332], [-16.452, 9.962, 24.332], [-17.691, 7.927, 24.332], [-18.929, 5.892, 24.332], [-2.825, 11.997, 24.332], [-18.929, 9.962, 24.332], [-2.825, 7.927, 24.332], [-4.064, 5.892, 24.332], [-4.064, 9.962, 24.332]]}, "run_times": ["search of a film's placings with PET-MAD (232 atoms): 206 s on 16 vCPUs (AMD EPYC).", "r²SCAN+rVV10 relaxation of a slab (232 atoms): 759 s on 60 vCPUs (Intel Xeon).", "r²SCAN+rVV10 relaxation of a slab, 4 runs (112 to 120 atoms): 132 to 784 s each on 16 vCPUs (AMD EPYC, Intel Xeon).", "r²SCAN+rVV10 levels of a slab (232 atoms): 242 s on 60 vCPUs (AMD EPYC)."]}